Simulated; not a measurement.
{"formula": "SrTaO2N", "space_group": "I4/mcm", "property": "electric field gradients and quadrupole couplings", "method": {"name": "r²SCAN", "program": "dft", "known_error": "In our tests on 74 crystals, 83 quadrupole couplings of various elements lay typically 10% from the measured ones, and within 25% four times in five, though small ones can be far off."}, "notes": ["The gradients are for atoms at rest. Vzz is the tensor's principal value of largest size. A coupling is the size of eQVzz/h, for the isotope's tabulated quadrupole moment Q (Stone, IAEA, INDC(NDS)-0833, 2021).", "Spin–orbit coupling is left out, which can move the gradients at and beside Ta. In our tests it moved some heavy elements' by next to nothing, and Bi's in Bi₂Se₃ by over half.", "The remaining notes are on the crystal's structure and ground state.", "A real form can lie above another if it is made at high pressure or temperature. DFT can also misrank two forms, as r²SCAN puts rutile above anatase, and hcp Co above bcc.", "The gap in r²SCAN is typically 20 to 30% too narrow, by our tests."], "caution": "The crystal's structure or ground state is in some doubt; see the notes after the results.", "values": {"sites": {"Sr": {"Vzz_1e21_V_per_m2": 0.161, "asymmetry": 0.0, "isotope": "87Sr", "quadrupole_coupling_size_MHz": 1.18, "highest_NQR_line_MHz": 0.197}, "Ta": {"Vzz_1e21_V_per_m2": -38.3, "asymmetry": 0.0, "isotope": "181Ta", "quadrupole_coupling_size_MHz": 2936, "highest_NQR_line_MHz": 629}, "O": {"Vzz_1e21_V_per_m2": -3.01, "asymmetry": 0.6, "isotope": "17O", "quadrupole_coupling_size_MHz": 1.86, "highest_NQR_line_MHz": 0.526}, "N": {"Vzz_1e21_V_per_m2": -3.08, "asymmetry": 0.0, "Vzz_axis": "along c (towards a neighbouring Ta)", "isotope": "14N", "quadrupole_coupling_size_MHz": 1.52, "highest_NQR_line_MHz": 1.14}}}, "structure": {"cell": {"a": 5.621, "c": 8.191}, "sites": [["Sr", "4b", 0, 0.5, 0.25], ["Ta", "4c", 0, 0, 0], ["O", "8h", 0.2026, 0.7026, 0], ["N", "4a", 0, 0, 0.25]], "relaxed_in": "r²SCAN", "starting_structure": "a calculated one from the Materials Project"}, "ground_state": {"method": "r²SCAN", "program": "dft", "energy_above_hull_meV_per_atom": 48, "magnetic_order": "none"}, "notes_on_the_results": {"notes": ["By Löwdin's projections, N's p orbital along the axis of Vzz holds 1.48 electrons, and the two across it 1.39 each on average. These counts move charge from anions to cations, so they compare only between sites with like neighbours, and to about 0.03 electron. In our tests an imbalance of under 0.2 electron followed the gradient poorly.", "The remaining notes are on the crystal's structure and ground state.", "The crystal lies 48 meV per atom above another structure of this formula, one from the Materials Project in space group Pmc2_1."]}, "run_times": {"this_property": ["r²SCAN single point with electric field gradients (10 atoms, 7×7×7 k-mesh): 7 s on 4 vCPUs (AMD EPYC).", "r²SCAN single point (10 atoms, 7×7×7 k-mesh): 8 s on 4 vCPUs (AMD EPYC).", "Together these used 60 vCPU-seconds."]}}